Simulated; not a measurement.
{"formula": "Ti4Ru5Zn", "space_group": "P4/mmm", "property": "phonon-limited electrical resistivity", "method": {"name": "Harmonic phonons and their coupling to the electrons by linear response in r²SCAN, without spin–orbit coupling, and then the Boltzmann equation, whose result our own script scales to the converged plasma energy", "program": "dft", "known_error": "In our tests it gave 0.35 to 1.6 times the measured resistivities of 37 compounds, and typically 0.85 times."}, "notes": ["The mesh of phonons stands for a supercell 12 Å wide. The electrons' smearing of 0.4 eV, with which the phonons were calculated, can hide a weak charge-density wave. For the sums over the Fermi surface, the phonons and their coupling were interpolated onto a much denser mesh.", "The resistivity that is given without an axis is the inverse of the conductivity's mean over directions, the mean free path is a mean too, and the plasma energy a root mean square.", "In our tests on 20 superconductors, λ in r²SCAN was typically 1.5 times the value inferred from experiment."], "caution": "Some of these results are doubtful; see the notes after them.", "values": {"resistivity_300K_microohm_cm": 12, "resistivity_by_axis_300K_microohm_cm": {"a": 12, "c": 13}, "resistivity_rise_300K_percent_per_K": 0.37, "resistivity_77K_microohm_cm": 1.6, "resistivity_of_8nm_wire_along_best_of_three_axes_300K_microohm_cm": 25, "current_weighted_mean_free_path_300K_nm": 16, "drude_lifetime_300K_fs": 19, "electronic_thermal_conductivity_by_wiedemann_franz_300K_W_per_m_K": 62, "plasma_energy_eV": 4.7, "plasma_energy_by_axis_eV": {"a": 4.8, "c": 4.5}, "root_mean_square_fermi_speed_1e6_m_per_s": 0.53, "states_of_both_spins_at_fermi_level_per_eV_per_atom": 0.43, "electron_phonon_coupling_lambda": 0.29, "transport_electron_phonon_coupling": 0.26, "phonon_energy_below_which_half_of_the_transport_coupling_lies_meV": 19, "phonon_energy_below_which_half_of_the_resistivity_at_77K_lies_meV": 17}, "structure": {"cell": {"a": 3.066, "c": 15.115}, "sites": [["Ti", "2g", 0, 0, 0.1028], ["Ti", "2g", 0, 0, 0.308], ["Ru", "1c", 0.5, 0.5, 0], ["Ru", "2h", 0.5, 0.5, 0.2004], ["Ru", "2h", 0.5, 0.5, 0.3996], ["Zn", "1b", 0, 0, 0.5]], "relaxed_in": "r²SCAN", "starting_structure": "a calculated one from the Alexandria database"}, "ground_state": {"method": "r²SCAN", "program": "dft", "energy_above_hull_meV_per_atom": 2, "magnetic_order": "none"}, "notes_on_the_results": {"notes": ["In μΩ cm, the resistivity is 1207 times the transport coupling, λ_tr, over the square of the plasma energy in eV, times 0.94 for how fully 300 K excites the phonons, and times 0.86 for the rest: the current favours the states that scatter least, and the bands change within kT of the Fermi level. The rise with temperature and the value at 77 K are by Ziman's formula, which at 77 K lay 10 to 80% above the full Boltzmann equation in our tests.", "The wire is a square one along a, the best of three directions at right angles, whose walls scatter every electron diffusely. Wires in other directions may differ: in our two tests on cubic metals, they gave up to 7% more in NiAl, and about twice as much in ReO₃.", "The mean free path isn't scaled to the converged plasma energy, and its convergence with the mesh for the Fermi surface wasn't checked. With an eighth of the points on the mesh for the Fermi surface, the resistivity comes out within 1%, and the wire's differs by under 1%. The full mesh's density of states is within 3% of the converged one. The phonons' own mesh wasn't refined. At q = (0, 0, 0.5), q = (0.5, 0, 0.5) and q = (0.5, 0.5, 0.5) in the reciprocal axes of the cell that is given, where a distortion would double the primitive cell, the phonons are merely interpolated, so an instability there could be missed."]}, "run_times": {"this_property": ["r²SCAN single point, 2 runs (10 atoms): 6 s (64 k-points) and 25 s (676 k-points) on 4 vCPUs (Intel Xeon).", "r²SCAN relaxation, 2 runs (10 atoms, 4 steps): 9 s (288 k-points) and 15 s (676 k-points) on 16 vCPUs (Intel Xeon).", "r²SCAN DFPT electron–phonon coupling with its ground state, Boltzmann resistivity and Eliashberg equations (10 atoms, 432 k-points, 16-point q-mesh, 8,192-point fine k- and q-mesh): 24 min on 60 vCPUs (Intel Xeon).", "Together these used 24 vCPU-hours."]}}